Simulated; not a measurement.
{"step": "SiCl2N(C(CH3)(NCH3))(CH3)* → SiClN(C(CH3)(NCH3))(CH3)* + Cl*", "face": "CsCl-type RuSi(110)", "about": "Part of a network of reactions for the thermal atomic layer deposition of RuSi on itself. The slab was cut from the crystal at rev-vdW-DF2's lattice (a = 2.931 Å), and is 6.3 Å thick, with its lowest 50% of atoms held and Ru and Si outermost. In rev-vdW-DF2 it had the lowest surface energy of 8 endings of 5 low-index faces that aren't polar, each in its smallest cell, at chemical potentials midway between those of the film's equilibria with its two neighbouring solids. In rev-vdW-DF2's tests of this slab with Cl, CO and an adatom, a finer k-mesh than the energies' moved an energy of adsorption by up to 0.03 eV (1.5%), a wider cell (where the site was the same) by 0.02 eV (1.1%), and more held layers by 0.04 eV (2.2%), where the percentages are of those energies' mean size. The film is taken to be this form of the crystal, though it may grow in another, or be amorphous.", "method": "Plane-wave PAW DFT in our DFT code. rev-vdW-DF2 made the structures and vibrations, from starts that learned potentials proposed, and r²SCAN+rVV10, optB88-vdW and RPBE are single points on those structures. optB88-vdW is close kin to rev-vdW-DF2, so their agreement shows little, and RPBE has no dispersion, so it binds large fragments too weakly. A star marks what is adsorbed. Each fragment is alone in its cell on a clean face, where a film that grows is crowded and rough. Energies are electronic, with no zero-point energy unless they say so. The slab is Ru32Si32, with its lowest 32 atoms held, in a cell of 0.97 nm² by 25 Å, with a dipole correction. Its k-mesh is 2×2 shifted for structures and 3×3 for energies, which are extrapolated from a Gaussian smearing of 0.2 eV. Each energy had a search for lower electronic states. rev-vdW-DF2's also tested for a magnet, and the other methods have spin only where it found one. Wavenumbers are with the slab held still, so by the reduced mass the stretch of a bond to one of its atoms is too low, by up to about half where that atom is much the lighter. Reactants and products are each at their lowest found, and apart, from runs that aren't among those timed here. Atoms count as bonded within 1.22 times the sum of their covalent radii plus 0.1 Å, and hollows of different stacking aren't told apart.", "search": "The learned potential PET-MAD began 18 scans and 40 guesses with the bonds half made, and refined the lowest, which it also tried at 24 other places. Another learned potential climbed from 32 copies of the lowest tops. DFT tried 2 of the lowest paths, and a lower one may exist. Moves between sites and conformers are taken to be faster than the step. One calculator jumped between all these structures, which is the likely cause of any warning on its trajectory's energy.", "known_errors": ["Against 15 barriers of small molecules on Ru, Rh, Ir and NiAl, derived from measurements (three are those of functionals that match molecular beams, one of them RPBE), the mean absolute error was 0.41 eV (46% of the mean size) in rev-vdW-DF2, 0.50 (55%) in r²SCAN+rVV10, 0.35 (39%) in optB88-vdW and 0.16 (18%) in RPBE. On average rev-vdW-DF2 put the 7 from the gas 0.56 eV (77%) too low, the 5 splittings on the surface 0.29 eV (31%) too low and the 3 recombinations 0.28 eV (22%) too high. In rev-vdW-DF2, 29 differences between them of over 0.2 eV (0.87 on average) were 58% off, and 86% had the right sign. So rev-vdW-DF2 missed our pass mark (0.2 eV and 25%, with differences under 50% off and 85% right in sign). RPBE met it. Trends between faces are barely tested. No measured case had a halogen, a precursor or a large ligand, or was on Mo or a silicide.", "A random 162 steps were searched again on PET-MAD alone, about three times as hard and from another seed. In rev-vdW-DF2 its top was over 0.1 eV lower (about 14% of a typical barrier) in 24, and that much higher in 11. Only 10 of the lower ones were converged saddles that lead to the products, and those were at most 0.5 eV lower.", "As a test of the program alone, VASP made r²SCAN+rVV10 single points on the same structures for 1099 steps of smaller fragments without spin. Its barriers differed from our DFT code's by a mean 0.004 eV (0.6% of their mean size), and by at most 0.03."], "outcome": "The top is a saddle that was converged on DFT's forces, with a negative curvature along its mode. DFT relaxations from its two sides gave the structures before and after it. Those could stop at 0.05 eV/Å, so either may be a shelf and no true minimum.", "top_above_the_reactants_eV": {"rev-vdW-DF2": 0.75, "r²SCAN+rVV10": 0.78, "optB88-vdW": 0.98, "RPBE": 1.15, "range": "0.40 eV, 44% of their mean size (0.23 eV without RPBE)"}, "reaction_energy_eV": {"rev-vdW-DF2": 0.26, "r²SCAN+rVV10": 0.33, "optB88-vdW": 0.37, "RPBE": 0.24, "range": "0.13 eV, 43% of their mean size (0.11 eV without RPBE)", "signs": "agree"}, "rates": {"about": "By transition-state theory, at kT/h over the highest in free energy of the top and the two sides, with no tunnelling, diffusion or count of equivalent paths. Where two fragments meet, a constant is per site, and is to be multiplied by both coverages. The adsorbate's atoms vibrate harmonically on a rigid slab, with imaginary modes and those under 50 cm⁻¹ raised to that, which understates the entropy of what is loosely bound.", "°C": [200, 300, 400], "forward": {"rev-vdW-DF2_zero_point_change_to_the_top_eV": -0.02, "rev-vdW-DF2_prefactor_over_the_top_at_300_°C_per_s": "5.6e+11", "log10_rate_constant_per_s": {"rev-vdW-DF2": [3.9, 5.3, 6.3], "r²SCAN+rVV10": [3.6, 5.0, 6.0], "optB88-vdW": [1.5, 3.3, 4.5], "RPBE": [-0.3, 1.8, 3.3], "range": [4.2, 3.5, 3.0], "range_without_RPBE": [2.4, 2.0, 1.8]}}, "backward": {"rev-vdW-DF2_zero_point_change_to_the_top_eV": 0.0, "rev-vdW-DF2_prefactor_over_the_top_at_300_°C_per_s": "1.1e+11", "log10_rate_constant_per_s": {"rev-vdW-DF2": [5.9, 6.8, 7.4], "r²SCAN+rVV10": [6.3, 7.1, 7.7], "optB88-vdW": [4.6, 5.7, 6.5], "RPBE": [1.5, 3.1, 4.3], "range": [4.8, 4.0, 3.4], "range_without_RPBE": [1.7, 1.4, 1.2]}}}, "in_rev-vdW-DF2": {"apart": {"SiCl2N(C(CH3)(NCH3))(CH3)*": "N to 1 Si; Si to 1 Ru", "SiClN(C(CH3)(NCH3))(CH3)*": "N to 1 Si; Si to 2 Ru and 1 Si", "Cl*": "Cl to 2 Ru"}, "along_the_path": {"before": {"eV_against_the_top_on_the_structures_mesh": -0.41, "parting_Si16–Cl18_Å": 2.18, "bonded": "N to 1 Ru; N to 1 Si; Si to 1 Ru and 1 Si; Cl to 1 Ru"}, "top": {"eV_against_the_top_on_the_structures_mesh": 0.0, "parting_Si16–Cl18_Å": 2.77, "bonded": "N to 1 Ru; N to 1 Si; Si to 2 Ru and 1 Si; Cl to 1 Ru"}, "after": {"eV_against_the_top_on_the_structures_mesh": -0.04, "parting_Si16–Cl18_Å": 3.22, "bonded": "N to 1 Ru; N to 1 Si; Si to 2 Ru and 1 Si; Cl to 2 Ru"}}, "at_the_top": {"bonds_to_the_slab_Å": {"N5–Ru(s)": [2.2], "N11–Si(s)": [2.16], "Si16–Ru(s)": [2.33, 2.42], "Si16–Si(s)": [2.62], "Cl18–Ru(s)": [2.51]}, "own_bonds_Å": {"C1–N5": 1.47, "N5–C6": 1.29, "C6–C7": 1.51, "C6–N11": 1.44, "N11–C12": 1.5, "N11–Si16": 1.88, "Si16–Cl17": 2.1}, "bader_charge_e": -0.3, "bader_charges_e": {"C1": 0.3, "N5": -1.1, "C6": 0.96, "C7": 0.02, "N11": -1.41, "C12": 0.26, "Si16": 1.63, "Cl17": -0.74, "Cl18": -0.53}, "work_function_eV": {"clean": 5.14, "with_it": 3.96}, "d_band_centre_of_the_bonded_atoms_when_clean_eV": -1.33, "largest_move_of_a_slab_atom_Å": 0.24, "wavenumbers_cm-1": "47i 62 81 94 109 113 143 156 167 183 194 207 222 227 267 278 299 331 365 406 438 519 561 580 654 794 929 976 1010 1049 1074 1090 1107 1127 1207 1351 1369 1385 1404 1414 1424 1432 1440 1460 1573 2902 2922 2947 2993 3004 3011 3022 3040 3060", "structure_Å": "C1 0.00 0.00 2.89; H2 0.10 -0.09 3.98; H3 -0.97 0.46 2.65; H4 0.78 0.67 2.50; N5 0.08 -1.29 2.19; C6 0.52 -2.31 2.87; C7 0.96 -2.25 4.31; H8 0.10 -2.07 4.98; H9 1.43 -3.19 4.59; H10 1.69 -1.44 4.46; N11 0.48 -3.61 2.27; C12 -0.60 -4.38 2.96; H13 -0.41 -4.42 4.05; H14 -0.62 -5.40 2.57; H15 -1.58 -3.90 2.76; Si16 1.94 -4.71 1.84; Cl17 2.63 -5.51 3.66; Cl18 3.55 -2.50 2.34; Ru(s) -0.32 -1.15 0.03; Si(s) 0.35 -3.54 0.11; Ru(s) 3.11 -3.52 0.08; Ru(s) 1.38 -5.88 -0.08"}}, "run_times": ["a search for a fragment's poses with the learned potential PET-MAD (82 atoms): 646 s on 16 vCPUs (AMD EPYC).", "a search for a step's saddles with the learned potential PET-MAD (82 atoms): 1,752 s on 16 vCPUs (Intel Xeon).", "rev-vdW-DF2 search for a saddle and its ends in our DFT code, with the learned potential PET-MAD choosing the steps (82 atoms): 345 s on 16 vCPUs (AMD EPYC).", "rev-vdW-DF2 relaxation of a slab in our DFT code (64 atoms): 22 s on 16 vCPUs (AMD EPYC).", "rev-vdW-DF2 single point on a slab in our DFT code, with a search for lower electronic states, 3 runs (64 to 82 atoms): 13 to 440 s each on 16 vCPUs (AMD EPYC).", "r²SCAN+rVV10 single point on a slab in our DFT code, with a search for lower electronic states, 2 runs (64 to 82 atoms): 79 to 448 s each on 16 vCPUs (AMD EPYC, Intel Xeon).", "optB88-vdW single point on a slab in our DFT code, with a search for lower electronic states, 2 runs (64 to 82 atoms): 22 to 50 s each on 16 vCPUs (AMD EPYC).", "RPBE single point on a slab in our DFT code, with a search for lower electronic states, 2 runs (64 to 82 atoms): 19 to 25 s each on 16 vCPUs (AMD EPYC).", "searches for saddles and their ends with a learned potential, and not DFT (82 atoms): 21 s on one shared H100.", "rev-vdW-DF2 force constants of an adsorbate by finite differences in our DFT code, 3 runs (82 atoms): 458 to 615 s each on 16 vCPUs (AMD EPYC, Intel Xeon)."]}